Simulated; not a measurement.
{"formula": "Ge64O", "space_group": "P-43m", "property": "orbital make-up of the electronic states", "method": {"name": "r²SCAN, with Löwdin's projections of the states", "program": "our DFT code", "known_error": "In our tests on 61 crystals, our DFT code and VASP agreed within 0.05 eV on a centre and 1 point on a share nine times in ten, but another choice of orbitals often changes a share by 10 to 60% of itself, and typically moves a centre by 0.1 eV, or by 0.3 for an early metal's d and 0.7 for a metal's p."}, "notes": ["Our DFT code projects the states on free atoms' orbitals, made orthogonal by Löwdin's method, and our own script averages over energy, so counts and shares are approximate.", "A shell's centre is the mean energy of the middle 80% of its filled states, over all its element's atoms, and its marks are the means around their 10% and 90% points. Its count includes its share of the bonds, so a formally empty shell has one too.", "What a shell has below the lowest energy that is counted, as in the 2s bands of N, O and F, is left out, so its count can be short.", "Energies are from the Fermi level, and states are counted down to −12 eV, or −17 for Ge 4s. A shell may have gaps between its marks, so its centre is a mean and needn't be a level. Weight in a distant band can pull a mark far out, and the centre too.", "Densities of states are of both spins, and are converged to about 5%, except beside narrow peaks and in dips. Those at the Fermi level are averaged over about 0.1 eV, so beside a steep edge they take in its tail.", "The rest of the states lies in shells that aren't named, such as most elements' outer s, or in no orbital, as between the atoms."], "values": {"filled_shells": {"Ge 4s": {"electrons_per_atom": 1.3, "centre_eV": -8.95, "lower_mark_eV": -11.7, "upper_mark_eV": -4.6}, "Ge 4p": {"electrons_per_atom": 2.6, "centre_eV": -3.46, "lower_mark_eV": -8.8, "upper_mark_eV": -1.1}, "O 2p": {"electrons_per_atom": 4.9, "centre_eV": -3.6, "lower_mark_eV": -7.7, "upper_mark_eV": -0.6}}, "states_at_the_fermi_level_per_eV_per_atom": 0.19, "mean_states_per_eV_per_atom_in_ranges_from_the_fermi_level": {"−1.5 to 0 eV": 0.33, "−0.3 to 0 eV": 0.16, "0 to 0.3 eV": 0.1, "0 to 1.5 eV": 0.068}, "shares_at_the_fermi_level_percent": {"Ge 4p": 86, "O 2p": 6, "Ge 4s": 6, "the rest": 2}, "states_at_the_fermi_level_per_eV_per_atom_of_its_element": {"Ge 4s": 0.012, "Ge 4p": 0.17, "O 2p": 0.76}}, "structure": {"cell": {"a": 11.371}, "sites": [["Ge", "4e", 0.1096, 0.1096, 0.1096], ["Ge", "4e", 0.2438, 0.2438, 0.2438], ["Ge", "4e", 0.6252, 0.6252, 0.6252], ["Ge", "4e", 0.7506, 0.7506, 0.7506], ["Ge", "6f", 0.2595, 0, 0], ["Ge", "6g", 0.2497, 0.5, 0.5], ["Ge", "12h", 0.2527, 0.5, 0], ["Ge", "12i", 0.1261, 0.1261, 0.6213], ["Ge", "12i", 0.3731, 0.3731, 0.1267], ["O", "1a", 0, 0, 0]], "relaxed_in": "r²SCAN", "starting_structure": "a calculated one from the Open Quantum Materials Database"}, "ground_state": {"method": "r²SCAN", "program": "our DFT code", "energy_above_hull_meV_per_atom": 58, "magnetic_order": "none"}, "notes_on_the_results": {"notes": ["Within 1.5 eV of the Fermi level the density of states, per eV and atom and averaged over about 0.1 eV, is highest (0.58) at the lower end of that range. Unaveraged, it is under 0.002, as in a gap or a very light band, from about +0.32 to +0.82 eV."]}, "run_times": {"this_property": ["Our DFT code, r²SCAN single point with density of states (65 atoms, 3×3×3 k-mesh, 6×6×6 k-mesh for the density of states): 11 min on 16 vCPUs (Intel Xeon)."]}}